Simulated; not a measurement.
{"material": "amorphous SiO₂/largely crystalline HfO₂ with an oxide layer of 75% Tb and 25% Sc", "family": "dipole layers between amorphous silica and largely crystalline hafnia", "design": {"dopant": "Sc", "codopant": "Tb", "share": 75}, "added_cations_1e14_per_cm2": {"Sc": 1.81, "Tb": 5.44}, "method": "Learned potentials made this structure. NEP89 quenched the two films, and PET-MAD relaxed them, and then, with every mass set to 25 u, melted the middle of the stack at 5000 K, held it at 3200 K for 4.5 ps, cooled it to 1400 K in 9 ps and then to 100 K, and relaxed it. r²SCAN in our DFT code at 500 eV (PAW, Γ point, dipole correction) then relaxed it for up to 12 steps, towards 0.12 eV/Å. Atoms tagged 0 stayed where the potentials put them, and those tagged 2 moved as one body. The undoped stacks' and crystalline oxides' values were calculated beforehand in our DFT code, with the same PAW files. A threshold shift is the vacuum step of a blank, which is the same stack with a layer of HfO₂, less this stack's. The learned potential is poor for open 4f shells, so it melted Y in place of Tb, and only the DFT relaxation tells the two apart. There Tb is trivalent, with its 4f electrons held in the core, so their levels are left out of the gap.", "check_against_measurements": "This method missed its check: for six elements, differences between mean shifts were 0.32 V off, where 0.25 was allowed and predicting no change gives 0.44. That supports a large change's direction, and not its size. The other quantities are unchecked. Measured with Sc alone, in other stacks: −0.05 V for a whole film of its oxide, with fixed charge taken out (Adachi et al., ECS Transactions 11(4), 157, 2007). No measured shift was compared for Tb.", "limits": "There is no silicon channel, gate metal or fixed charge, and the layer was put at the interface by hand. The potentials have no explicit long-range electrostatics. PET-MAD's energies favour large dipoles more than r²SCAN's do, so it probably exaggerates differences between layers. The slab's free faces can set its gap. The melt's height is fixed by an assumed volume for each oxide, which the added thickness mostly repeats.", "note": "This is one small glass. Its step scatters from glass to glass by 0.6 to 1.2 V, depending on the layer, so only the mean of many is a prediction. A state's shares are as our DFT code divides it among the atoms, and another division would give other shares.", "caution": "Some of these results are doubtful; see the notes after them.", "zero_of_the_shifts": "The blank only adds HfO₂ to HfO₂, which should shift nothing, yet its vacuum step lies 0.26 ± 0.05 V from that of the stack with no layer, for an unknown cause. So the zero of these shifts is unsure by about that much, and those from the blank were mostly more negative than the measured ones. This layer's mean shift is negative from the blank and positive from the stack with no layer, so the calculation doesn't show which way it moves a threshold.", "threshold_shift_of_all_cells_V": {"mean": -0.254, "standard_error": 0.078, "cells": 127, "mean_from_the_stack_with_no_layer": 0.014}, "r2SCAN": {"vacuum_step_hafnia_less_silica_eV": -1.239, "slab_gap_eV": 4.477, "highest_filled_state_shares": {"O": 0.94, "Si": 0.0, "Hf": 0.04, "Tb": 0.02, "Sc": 0.0}, "lowest_empty_state_shares": {"O": 0.39, "Si": 0.0, "Hf": 0.6, "Tb": 0.0, "Sc": 0.01}, "threshold_shift_V": -0.602, "largest_force_left_eV_per_angstrom": 0.093, "dopants": {"Sc": {"effective_coordination_number": 5.13, "oxygen_bond_angstrom": 2.074, "share_of_its_oxygens_on_Si": 0.27, "share_of_its_oxygens_on_Hf": 0.73}, "Tb": {"effective_coordination_number": 4.98, "oxygen_bond_angstrom": 2.259, "share_of_its_oxygens_on_Si": 0.58, "share_of_its_oxygens_on_Hf": 0.5}}, "Si_O_Si_bridges": 41, "oxygens_on_one_Si": 14, "O_O_bonds": 0}, "structure_from_the_learned_potentials": {"cell_angstrom": [10.5, 10.5, 29.0], "elements": "O Si O Si O O Si Si O Si O Si O O O O Si O O O O Si Si O O O Si O O O O O Si O O O O Si O O O O Si O O Si Si Si O O O Si O O Si O O O O O O Si Si O O O O O Si Si Si Si O Hf O O Hf O O O Hf Hf O O O Hf O Hf O Hf O O Hf O O O O Hf O O O O O Hf Hf O O Hf Hf O O Hf Hf O Hf O O Hf O O O O O O O O Hf O Hf O Hf O O O O O O Hf O O O Hf Hf Hf Tb O Tb O Tb O Sc Sc Tb O O O O O O Tb O Tb O O", "tags": "00111000011111000101011110011001010101110110101111110011011000000000001111222222211212111121222212111111212122222222212111122221112212121111211111111111111111111111", "positions_angstrom": [[10.264, 2.8, 5.488], [2.263, 7.018, 7.033], [8.237, 6.566, 13.221], [7.41, 0.586, 12.448], [5.345, 6.237, 11.957], [3.798, 2.827, 8.278], [10.419, 5.594, 7.528], [8.931, 3.667, 5.997], [3.517, 6.931, 6.03], [8.065, 6.189, 14.806], [4.668, 1.128, 10.138], [3.925, 2.543, 9.874], [9.462, 4.452, 11.932], [5.314, 8.895, 10.693], [2.628, 7.058, 8.613], [5.298, 7.05, 7.854], [6.586, 6.3, 8.446], [8.48, 10.126, 13.142], [7.691, 7.498, 8.511], [9.01, 6.747, 10.728], [1.378, 5.684, 6.85], [1.781, 1.219, 11.568], [4.751, 7.8, 11.821], [8.929, 2.738, 9.977], [0.623, 0.246, 10.93], [4.754, 1.205, 6.336], [3.985, 2.627, 6.673], [6.979, 0.294, 10.878], [3.498, 6.324, 15.271], [5.816, 10.239, 8.307], [1.142, 0.468, 6.118], [2.885, 0.361, 12.297], [9.658, 3.0, 8.558], [4.743, 4.156, 14.078], [2.437, 2.69, 6.125], [6.937, 3.971, 11.664], [10.167, 6.987, 8.305], [9.376, 6.141, 12.168], [4.56, 3.853, 10.65], [4.818, 8.4, 13.339], [7.506, 3.908, 5.211], [1.029, 8.13, 10.442], [5.692, 10.343, 9.98], [3.308, 9.922, 7.428], [0.85, 2.168, 12.509], [5.055, 7.336, 6.266], [0.41, 9.512, 9.918], [9.067, 7.591, 9.343], [6.408, 5.601, 9.836], [8.355, 1.979, 12.335], [9.344, 9.151, 9.674], [5.732, 4.91, 11.095], [1.452, 8.335, 6.525], [1.031, 9.946, 8.525], [2.191, 7.017, 10.181], [2.43, 2.385, 10.563], [5.306, 8.948, 6.043], [1.802, 5.514, 10.501], [7.441, 4.705, 14.969], [5.923, 6.235, 5.401], [10.247, 4.506, 8.71], [1.723, 9.815, 7.103], [6.281, 4.722, 5.972], [6.855, 5.044, 7.461], [4.933, 3.802, 6.044], [8.547, 2.899, 7.38], [9.44, 5.187, 6.307], [0.447, 2.175, 7.973], [0.943, 2.064, 6.404], [4.836, 10.209, 7.001], [3.5, 4.714, 14.895], [8.394, 3.289, 11.416], [0.229, 2.16, 19.471], [0.315, 8.741, 17.779], [0.493, 6.239, 23.726], [0.487, 8.681, 23.787], [9.242, 2.293, 23.365], [2.238, 6.288, 21.767], [3.988, 6.238, 23.724], [2.239, 1.041, 21.783], [2.238, 7.534, 23.356], [2.42, 1.877, 16.374], [0.576, 3.163, 16.621], [9.239, 9.013, 21.974], [4.276, 1.603, 15.571], [5.741, 2.293, 23.365], [2.552, 2.738, 18.605], [5.91, 0.95, 19.64], [4.125, 9.184, 15.928], [5.673, 6.621, 19.598], [5.736, 6.292, 21.766], [7.721, 2.123, 19.551], [0.492, 4.875, 22.249], [2.239, 3.759, 21.968], [7.49, 8.681, 23.789], [0.49, 3.437, 23.784], [5.294, 2.745, 18.894], [9.239, 7.537, 23.358], [7.507, 10.234, 20.191], [5.824, 10.293, 18.051], [7.451, 7.535, 19.497], [9.14, 4.585, 18.146], [1.669, 0.834, 14.948], [9.226, 6.338, 19.53], [3.989, 10.127, 22.265], [0.557, 10.236, 20.097], [9.242, 6.289, 21.77], [9.162, 3.783, 16.065], [7.491, 10.129, 22.268], [5.741, 3.763, 21.97], [7.491, 0.995, 23.742], [2.24, 2.29, 23.365], [0.489, 10.127, 22.266], [9.243, 3.759, 21.966], [7.493, 4.875, 22.247], [0.493, 0.994, 23.742], [3.988, 8.679, 23.786], [7.158, 3.769, 18.6], [3.991, 0.993, 23.741], [5.713, 5.186, 18.092], [5.408, 7.706, 17.611], [2.182, 5.382, 18.208], [7.411, 2.965, 16.808], [5.741, 9.017, 21.978], [7.493, 3.438, 23.78], [5.74, 1.045, 21.783], [5.739, 7.535, 23.356], [4.052, 7.824, 19.78], [2.2, 6.755, 19.669], [3.946, 0.117, 19.973], [3.989, 4.875, 22.248], [2.238, 9.014, 21.974], [9.291, 10.15, 17.947], [9.24, 1.04, 21.784], [0.43, 5.126, 20.146], [7.488, 6.24, 23.72], [0.36, 7.61, 19.668], [2.046, 1.052, 19.64], [2.256, 8.14, 18.089], [9.318, 7.392, 17.743], [3.989, 3.436, 23.781], [3.908, 4.221, 18.319], [4.019, 9.187, 18.028], [9.249, 0.764, 19.644], [10.154, 0.867, 13.879], [7.199, 7.363, 15.536], [1.334, 4.304, 12.11], [0.34, 6.363, 12.808], [3.997, 0.015, 14.086], [9.02, 2.3, 14.848], [5.061, 7.577, 15.379], [0.692, 3.882, 18.553], [1.084, 6.675, 14.894], [0.547, 8.468, 15.855], [6.112, 0.969, 13.401], [9.597, 5.773, 15.372], [3.984, 5.206, 20.114], [2.054, 4.611, 14.144], [7.461, 5.1, 20.144], [6.189, 2.746, 14.862], [3.269, 7.523, 11.278], [7.477, 8.647, 17.627], [3.416, 3.894, 16.33], [2.353, 0.292, 17.756]]}, "structure_after_r2SCAN": {"cell_angstrom": [10.5, 10.5, 29.0], "elements": "O Si O Si O O Si Si O Si O Si O O O O Si O O O O Si Si O O O Si O O O O O Si O O O O Si O O O O Si O O Si Si Si O O O Si O O Si O O O O O O Si Si O O O O O Si Si Si Si O Hf O O Hf O O O Hf Hf O O O Hf O Hf O Hf O O Hf O O O O Hf O O O O O Hf Hf O O Hf Hf O O Hf Hf O Hf O O Hf O O O O O O O O Hf O Hf O Hf O O O O O O Hf O O O Hf Hf Hf Tb O Tb O Tb O Sc Sc Tb O O O O O O Tb O Tb O O", "tags": "00111000011111000101011110011001010101110110101111110011011000000000001111222222211212111121222212111111212122222222212111122221112212121111211111111111111111111111", "positions_angstrom": [[10.264, 2.8, 5.488], [2.263, 7.018, 7.033], [8.239, 6.464, 13.157], [7.437, 0.447, 12.355], [5.365, 6.177, 11.939], [3.798, 2.827, 8.278], [10.419, 5.594, 7.528], [8.931, 3.667, 5.997], [3.517, 6.931, 6.03], [8.103, 6.023, 14.724], [4.687, 1.111, 10.135], [3.925, 2.51, 9.863], [9.452, 4.362, 11.904], [5.285, 8.848, 10.648], [2.628, 7.058, 8.613], [5.298, 7.05, 7.854], [6.586, 6.3, 8.446], [8.504, 9.958, 13.0], [7.691, 7.498, 8.511], [9.018, 6.671, 10.686], [1.378, 5.684, 6.85], [1.786, 1.145, 11.52], [4.766, 7.727, 11.773], [8.936, 2.684, 9.96], [0.572, 0.217, 10.92], [4.754, 1.205, 6.336], [3.985, 2.627, 6.673], [7.011, 0.207, 10.786], [3.549, 6.154, 15.127], [5.816, 10.239, 8.307], [1.142, 0.468, 6.118], [2.9, 0.227, 12.142], [9.658, 3.0, 8.558], [4.77, 3.992, 13.894], [2.437, 2.69, 6.125], [6.929, 3.888, 11.611], [10.167, 6.987, 8.305], [9.385, 6.054, 12.116], [4.539, 3.819, 10.64], [4.862, 8.306, 13.284], [7.506, 3.908, 5.211], [1.048, 8.12, 10.453], [5.679, 10.303, 9.959], [3.308, 9.922, 7.428], [0.886, 2.07, 12.507], [5.055, 7.336, 6.266], [0.403, 9.482, 9.907], [9.064, 7.567, 9.341], [6.396, 5.57, 9.817], [8.328, 1.877, 12.288], [9.344, 9.116, 9.681], [5.731, 4.852, 11.076], [1.452, 8.335, 6.525], [1.031, 9.946, 8.525], [2.182, 6.981, 10.169], [2.42, 2.332, 10.528], [5.306, 8.948, 6.043], [1.774, 5.475, 10.413], [7.494, 4.527, 14.822], [5.923, 6.235, 5.401], [10.247, 4.506, 8.71], [1.723, 9.815, 7.103], [6.281, 4.722, 5.972], [6.855, 5.044, 7.461], [4.933, 3.802, 6.044], [8.547, 2.899, 7.38], [9.44, 5.187, 6.307], [0.447, 2.175, 7.973], [0.943, 2.064, 6.404], [4.836, 10.209, 7.001], [3.538, 4.56, 14.721], [8.379, 3.202, 11.398], [0.205, 1.966, 19.273], [0.294, 8.604, 17.653], [0.447, 6.017, 23.501], [0.442, 8.459, 23.563], [9.196, 2.071, 23.14], [2.193, 6.066, 21.543], [3.942, 6.016, 23.5], [2.194, 0.819, 21.559], [2.193, 7.312, 23.132], [2.441, 1.694, 16.212], [0.601, 2.962, 16.42], [9.193, 8.791, 21.75], [4.317, 1.437, 15.477], [5.696, 2.071, 23.14], [2.538, 2.533, 18.414], [5.866, 0.76, 19.426], [4.06, 8.991, 15.799], [5.637, 6.42, 19.382], [5.69, 6.07, 21.542], [7.671, 1.937, 19.364], [0.446, 4.654, 22.025], [2.194, 3.537, 21.743], [7.444, 8.459, 23.565], [0.444, 3.216, 23.559], [5.267, 2.555, 18.69], [9.194, 7.315, 23.133], [7.47, 10.022, 19.944], [5.768, 10.123, 17.838], [7.42, 7.325, 19.313], [9.126, 4.38, 17.939], [1.778, 0.62, 14.778], [9.202, 6.138, 19.319], [3.944, 9.906, 22.041], [0.507, 10.025, 19.858], [9.196, 6.067, 21.546], [9.171, 3.581, 15.894], [7.445, 9.907, 22.043], [5.695, 3.542, 21.746], [7.445, 0.774, 23.518], [2.194, 2.069, 23.141], [0.444, 9.906, 22.042], [9.198, 3.537, 21.741], [7.447, 4.653, 22.022], [0.447, 0.772, 23.517], [3.942, 8.457, 23.561], [7.118, 3.574, 18.394], [3.945, 0.771, 23.516], [5.681, 4.992, 17.864], [5.377, 7.529, 17.464], [2.152, 5.18, 17.979], [7.423, 2.753, 16.63], [5.695, 8.795, 21.753], [7.448, 3.216, 23.556], [5.694, 0.823, 21.559], [5.693, 7.313, 23.132], [4.008, 7.616, 19.607], [2.167, 6.537, 19.459], [3.904, -0.094, 19.762], [3.944, 4.653, 22.024], [2.193, 8.792, 21.75], [9.265, 10.016, 17.738], [9.195, 0.818, 21.56], [0.404, 4.918, 19.93], [7.442, 6.019, 23.496], [0.337, 7.404, 19.506], [1.997, 0.854, 19.438], [2.221, 7.919, 17.887], [9.316, 7.237, 17.579], [3.943, 3.214, 23.557], [3.89, 4.02, 18.112], [3.966, 8.996, 17.869], [9.202, 0.601, 19.435], [10.208, 0.628, 13.781], [7.215, 7.165, 15.469], [1.321, 4.199, 12.003], [0.354, 6.281, 12.737], [3.993, -0.137, 13.974], [9.029, 2.049, 14.742], [5.082, 7.419, 15.277], [0.682, 3.684, 18.349], [1.129, 6.561, 14.816], [0.513, 8.386, 15.711], [6.127, 0.772, 13.294], [9.643, 5.605, 15.254], [3.942, 5.0, 19.894], [2.087, 4.482, 13.995], [7.426, 4.894, 19.926], [6.21, 2.557, 14.707], [3.276, 7.43, 11.27], [7.458, 8.514, 17.481], [3.426, 3.715, 16.132], [2.289, 0.082, 17.573]]}, "notes_on_the_results": {"known_limit": "Where our DFT code holds a lanthanide's 4f shell in the core, it uses pslibrary's PAW files with an added f projector. That projector was set by agreement with VASP, so a repeat in VASP isn't wholly independent. "}, "run_times": ["melt and quench of 2 cells with the learned potential PET-MAD, 64 runs (164 atoms): 1,965 to 4,419 s each on 4 vCPUs (AMD EPYC, Intel Xeon).", "r²SCAN relaxation in our DFT code, 128 runs (164 atoms): 109 to 863 s each on 16 vCPUs (AMD EPYC, Intel Xeon).", "HSE06 single point in our DFT code, 4 runs (164 atoms): 542 to 845 s each on 16 vCPUs (AMD EPYC, Intel Xeon)."]}